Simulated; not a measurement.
{"formula": "TiNiIrPt", "space_group": "Pmmm", "property": "electric field gradients and quadrupole couplings", "method": {"name": "r²SCAN", "program": "our DFT code", "known_error": "These runs use our DFT code's usual PAW data, as the ground state did."}, "notes": ["The gradients are for atoms at rest. Vzz is the tensor's principal value of largest size. A coupling is the size of eQVzz/h, for the isotope's tabulated quadrupole moment Q (Stone, IAEA, INDC(NDS)-0833, 2021).", "Spin–orbit coupling is left out, which can move the gradients at and beside Ir and Pt. In our tests it moved some heavy elements' by next to nothing, and Bi's in Bi₂Se₃ by over half.", "We haven't compared a gradient at Pt with measurement, so the known error doesn't cover it.", "The gradients are those of the magnetic state, whose order, uneven filling of the orbitals or slight distortion can give a site a gradient or an asymmetry that the structure's symmetry forbids. Where it makes a site's atoms differ, the largest is given. An NQR line leaves out the hyperfine field of that order, which would split it.", "The remaining notes are on the crystal's structure and ground state.", "r²SCAN can give a metal moments that are too large, or that the real one lacks, and can choose the wrong order."], "caution": "Some of these results are doubtful; see the notes after them.", "values": {"sites": {"Ti": {"Vzz_1e21_V_per_m2": -1.44, "asymmetry": 0.9, "isotope": "49Ti", "quadrupole_coupling_size_MHz": 8.63, "highest_NQR_line_MHz": 1.69}, "Ni": {"Vzz_1e21_V_per_m2": -1.85, "asymmetry": 0.12, "isotope": "61Ni", "quadrupole_coupling_size_MHz": 7.26, "highest_NQR_line_MHz": 3.64}, "Ir": {"Vzz_1e21_V_per_m2": 12.1, "asymmetry": 0.91, "Vzz_axis": "along a", "isotope": "191Ir", "quadrupole_coupling_size_MHz": 239, "highest_NQR_line_MHz": 135}, "Pt": {"Vzz_1e21_V_per_m2": 14.4, "asymmetry": 0.05}}}, "structure": {"cell": {"a": 3.657, "b": 3.805, "c": 3.929}, "sites": [["Ti", "1a", 0, 0, 0], ["Ni", "1g", 0, 0.5, 0.5], ["Ir", "1f", 0.5, 0.5, 0], ["Pt", "1d", 0.5, 0, 0.5]], "relaxed_in": "r²SCAN", "starting_structure": "a calculated one from the Alexandria database"}, "ground_state": {"method": "r²SCAN", "program": "our DFT code", "energy_above_hull_meV_per_atom": 2, "magnetic_order": "ferromagnetic"}, "notes_on_the_results": {"notes": ["By Löwdin's projections in our DFT code, Ir's d orbitals hold 8.07 electrons, and dxy + dx²−y² − (dxz + dyz)/2 − dz² is −0.07, with z along the axis of Vzz. These counts move charge from anions to cations, so they compare only between sites with like neighbours, and to about 0.03 electron. A positive imbalance makes Vzz more positive, but uneven p orbitals, which aren't counted, often outweigh it.", "The gradient at Pt is what is left of large parts that cancel.", "The gradient at Ir is less sure than the known error says.", "The gradient at Ni is less sure than the known error says. In our repeats of gradients over 0.3 × 10²¹ V/m² that passed our other checks, our DFT code's and VASP's sizes differed by over a quarter at 17 of 48 sites of Ni, against 4% of the sites of most other elements.", "At Ti, Ni and Pt, a coarser mesh of k-points may change the gradient by up to a quarter, or by 0.04 × 10²¹ V/m² where it is small.", "Where the asymmetry is near 1, Vzz's sign and axis say little."]}, "run_times": {"this_property": ["Our DFT code, r²SCAN single point with electric field gradients (4 atoms, 17,640 k-points, spin-polarised): 2.9 min on 16 vCPUs (Intel Xeon).", "Our DFT code, r²SCAN single point with electric field gradients on a coarser k-mesh as a check (4 atoms, 7,200 k-points, spin-polarised): 38 s on 16 vCPUs (Intel Xeon).", "Our DFT code, r²SCAN single point (4 atoms, 4,056 k-points, spin-polarised): 42 s on 16 vCPUs (AMD EPYC).", "Together these used 68 vCPU-minutes."]}}